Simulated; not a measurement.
{"formula": "TiMoSb4", "space_group": "Cm", "property": "relaxed structure and formation energy", "method": {"name": "r²SCAN", "program": "dft", "known_error": "On compounds other than oxides and halides in our tests, it missed measured formation enthalpies by 0.06 eV per atom and volumes by 1.6% on average. Its competing phases and elements may have used any of our builds. Put on one zero, their energies agreed within 0.13 meV per atom in nine of ten, but about one magnetic run in fifty ended in another state."}, "notes": ["A learned potential took the relaxation's first steps, and DFT finished it. No distortion of lower symmetry was looked for, except any that an order of spins or orbitals brings, so the crystal may be unstable against one.", "The values with spin–orbit coupling rest on a further run, with no atom moved. All the others leave it out.", "The hull is built from a list of measured and predicted phases of these elements, in the same method. Most of those were relaxed by a learned potential and then loosely by DFT, which in a few left the potential's cell as it was.", "In our tests the cohesive energies of 22 transition metals missed by 0.4 eV per atom on average, and a compound carries its elements' errors in proportion.", "A label such as Sb1 counts that element's sites, in the structure's order.", "The formation energy is relative to ω-Ti (lower in r²SCAN than its usual form), bcc Mo and rhombohedral Sb.", "Our list of phases has no other structure of this formula, so none was compared."], "caution": "Some of these results are doubtful; see the notes after them.", "structure": {"cell": {"a": 10.189, "b": 3.626, "c": 8.271, "beta": 120.09}, "sites": [["Ti", "2a", 0, 0, 0], ["Mo", "2a", 0.3032, 0, 0.382], ["Sb", "2a", 0.2996, 0, 0.7254], ["Sb", "2a", 0.5571, 0, 0.3005], ["Sb", "2a", 0.7505, 0, 0.088], ["Sb", "2a", 0.9981, 0, 0.65]], "relaxed_in": "r²SCAN", "before_relaxation": {"source": "a calculated one from the Alexandria database", "space_group": "Cm", "cell": {"a": 10.254, "b": 3.631, "c": 8.281, "beta": 120.11}, "sites": [["Ti", "2a", 0, 0, 0], ["Mo", "2a", 0.3022, 0, 0.3798], ["Sb", "2a", 0.2995, 0, 0.7252], ["Sb", "2a", 0.5569, 0, 0.3017], ["Sb", "2a", 0.7489, 0, 0.0832], ["Sb", "2a", 0.9975, 0, 0.6483]]}}, "values": {"formation_energy_eV_per_atom": -0.218, "energy_above_hull_meV_per_atom": 0, "cohesive_energy_eV_per_atom": 3.63, "band_gap_eV": 0.0, "states_at_fermi_level_per_eV_per_atom": 0.13, "unenhanced_sommerfeld_coefficient_mJ_per_K2_per_mol_of_atoms": 0.31, "density_g_per_cm3": 7.92, "volume_Å3_per_atom": 22.03, "magnetic_order": "none", "formation_energy_with_spin_orbit_eV_per_atom": -0.216, "band_gap_with_spin_orbit_eV": 0.0, "states_at_fermi_level_with_spin_orbit_per_eV_per_atom": 0.13, "dimensions_of_bonding": 3, "is_polar": true, "nearest_neighbours_Å": {"Mo–Sb": 2.78, "Sb–Sb": 2.81, "Ti–Sb": 2.82}, "neighbours": {"Ti": "8 Sb at 2.82 to 2.97 Å and 1 Mo at 3.12 Å", "Mo": "8 Sb at 2.78 to 2.98 Å and 1 Ti at 3.12 Å", "Sb1": "3 Sb (1 at 2.81 and 2 at 3.00 Å), 2 Ti at 2.82 Å and 1 Mo at 2.86 Å", "Sb2": "3 Mo (2 at 2.89 and 1 at 2.98 Å), 2 Ti at 2.89 Å and 3 Sb (1 at 3.23 and 2 at 3.26 Å)", "Sb3": "2 Mo at 2.86 Å, 3 Ti (2 at 2.91 and 1 at 2.97 Å) and 3 Sb (1 at 3.23 and 2 at 3.26 Å)", "Sb4": "2 Mo at 2.78 Å, 3 Sb (1 at 2.81 and 2 at 3.00 Å) and 1 Ti at 2.89 Å"}, "shortest_distances_of_other_pairs_Å": {"Ti–Ti": 3.63, "Mo–Mo": 3.63}, "lowest_mixture_of_other_formulas": [{"formula": "TiSb2", "space_group": "I4/mcm", "share_of_atoms": 0.5, "formation_energy_eV_per_atom": -0.417, "structure_is_from": "the Materials Project"}, {"formula": "Sb", "share_of_atoms": 0.333}, {"formula": "Mo", "share_of_atoms": 0.167}], "energy_above_that_mixture_meV_per_atom": -9}, "notes_on_the_results": {"notes": ["The states at the Fermi level are averaged over about 0.1 eV. Its bands overlap so little that this average may be what gives it most of them, so they and the Sommerfeld coefficient are only rough.", "The relaxed crystal is itself among the listed phases, one built by analogy with a form of HfMoSb₄.", "No lower state came from starting with parallel or opposed spins.", "It has no gap, as the valence and conduction bands overlap, by at least 0.04 eV.", "With spin–orbit coupling it has no gap, as the valence and conduction bands overlap by at least 0.06 eV. Without it there is none, as they overlap by at least 0.04 eV. The two overlaps come from different k-points, so a change in them needn't all be the coupling's.", "Its bands, in r²SCAN, touch or overlap only slightly, and that functional can close a real gap."]}, "run_times": {"relaxation_and_ground_state": ["The learned potential PET-MAD, first guess at the structure, which DFT may not use (6 atoms): 12 s on 4 vCPUs (AMD EPYC).", "r²SCAN single point, 8 runs (6 atoms): from 12 s (240 k-points, light settings) to 35 s (756 k-points) on 4 vCPUs (AMD EPYC), summing to 2.6 min.", "r²SCAN single point, 4 runs (12 atoms, 120 k-points, spin-polarised, light settings): 14 to 20 s each on 16 vCPUs (AMD EPYC), summing to 65 s.", "r²SCAN relaxation (6 atoms, 144 k-points, 6 steps): 21 s on 4 vCPUs (AMD EPYC).", "r²SCAN relaxation (6 atoms, 300 k-points, 5 steps): 12 s on 16 vCPUs (AMD EPYC).", "r²SCAN single point with band energies, 2 runs (6 atoms, 384 k-points): 17 s (bands at 483 k-points) and 33 s (bands at 1,689 k-points) on 16 vCPUs (AMD EPYC).", "r²SCAN single point with band energies, 2 runs (6 atoms, 384 k-points): 24 s (bands at 30 k-points) and 25 s (bands at 61 k-points) on 4 vCPUs (AMD EPYC).", "r²SCAN single point with density of states (6 atoms, 144 k-points, 1,152-point k-mesh for the density of states): 13 s on 16 vCPUs (AMD EPYC).", "r²SCAN+SOC single point with density of states (6 atoms, 144 k-points, 1,152-point k-mesh for the density of states): 30 s on 16 vCPUs (AMD EPYC).", "r²SCAN+SOC single point with band energies (6 atoms, 144 k-points, bands at 13 k-points): 11 s on 16 vCPUs (AMD EPYC).", "Together these used 64 vCPU-minutes."]}}